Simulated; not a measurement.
{"title": "Diffusion of Be through TiB₂, by Ti vacancies", "series": ["Be in conducting borides, oxides and phosphides, on a metal's site", "Guests in TiB₂, on the Ti site"], "method": "Plane-wave PAW DFT in our DFT code, in a neutral periodic cell of the ideal crystal, of fixed size, at 0 K, with no zero-point energy or spin–orbit coupling. The learned potential PET-OMat-S 1.0 proposed starting structures, and gives none of the values. r²SCAN relaxed them with quicker settings: a 2×2×2 k-mesh, a smearing of 0.2 eV, coarser grids, larger cores for a host's late metals, and plane waves that fade out around 390 eV. r²SCAN's energies are single points at those structures, on a 6×6×5 mesh (interpolated from a coarser one) with that cutoff at 390 eV and a search for lower electronic and magnetic states, and are extrapolated from a smearing of 0.1 eV to none. PBEsol, RPBE and optB86b-vdW gave single points on the coarse mesh, with spin only where r²SCAN has moments and with those structures stretched to each one's own lattice, and take r²SCAN's correction for the mesh.", "search": "The potential found 18 forms and tried 120 paths between them. r²SCAN then made 20 relaxations, screened the saddles that could matter by single points, and made 14 climbing-image elastic bands, from bent starts. No saddle's vibrations were calculated. The search allows one vacancy, within 5.5 Å of the guest, and at most one host atom on a wrong site, so it leaves out clusters of vacancies. This is diffusion through the perfect lattice, while in a real film grain boundaries are often much faster.", "definitions": "The migration barrier is the highest saddle of the lowest path found on which the guest can travel without end, over the defect's lowest form. The pair has to travel as a whole, so the vacancy must also get round the guest, or leave it and come back. A binding energy is positive where the two attract. The activation energies are the highest saddle over the lone guest on its site, with and without the cost of making the vacancy, and hold at low temperature while few guests are paired. But where a vacancy costs less than the binding energy, most guests on these sites are paired in equilibrium, so the one with equilibrium vacancies counts from the pair, and equals the migration barrier. Clusters aren't allowed for. A guest that prefers another sort of site has to pay that difference too. A removed host atom goes to a reservoir at either of two limits. Each is where the host meets that pure element (hexagonal close-packed Ti; α-rhombohedral B) or, if that comes first, where the other element's vacancies cost nothing. Each method has its own limits, which are named as in r²SCAN. These are outer bounds, which ignore antisites, the host's other compounds and any that the guest would form. A relaxation volume is by how much the defect would swell the crystal at a fixed shape (which the bulk modulus also assumes), and directions are on the conventional cell's three axes.", "known_errors": "Against measurements, the main method's activation energies with equilibrium vacancies, taken at a pure element's chemical potential or midway between the two and not at these records' narrower limits, were 51% off on average (2.25 eV, and at worst 101% too high, for Mo in MoSi₂) for 10 cases in TiC, ZrC, NbC, NiAl, MoSi₂, TiSi₂, CoSi₂ and TiN, and 9 were too high. That misses our mark for the values. The other functionals erred alike. The cell's size and the search's limits explain a part. The rest, which wasn't tested, is probably that real samples are off stoichiometry, and diffuse by clusters of defects or along boundaries. So diffusion in a real film may be many decades faster. The barrier wasn't checked apart from the other terms. In tests, a final mesh 1.6 times as dense moved 9 barriers by 0.01 eV on average (0.4% of their size, and 0.03 eV at most), and 21 vacancies' formation energies by 0.03 eV on average (1.4% of their size, and 0.13 eV at most). Cells of twice the size moved 14 barriers by 0.09 eV on average (3.0% of their size, and 0.39 eV at most), and 12 vacancies' formation energies by 0.07 eV on average (2.3% of their size, and 0.29 eV at most). VASP in our DFT code's place moved 7 barriers by 0.01 eV on average (0.3% of their size, and 0.02 eV at most), and 4 vacancies' formation energies by 0.01 eV on average (0.3% of their size, and 0.02 eV at most). The search can miss a lower path or form. Of 53 routes that a test searched again, twice as hard and with other potentials, 4 ended with a saddle or a resting form over 0.1 eV lower, and 2 with one that much higher, by up to 23% of the barrier. Binding energies are less sure in proportion. The denser mesh moved 7 of them by 0.03 eV on average (9% of their size, and 0.06 eV at most), and the larger cells moved 10 by 0.04 eV (10%, and 0.14 eV at most).", "doubts": ["Some of these results are doubtful; see the notes after them."], "host": {"name": "TiB₂", "structure": "AlB₂ type", "space_group": "P6/mmm (191)", "r²SCAN lattice constants, Å": [3.025, 3.025, 3.222], "r²SCAN bulk modulus, GPa": 263, "supercell": "192 sites, at least 12.1 Å from their images", "formation energy, eV per atom": {"r²SCAN": -1.12, "PBEsol": -1.13, "RPBE": -1.04, "optB86b-vdW": -1.1}, "r²SCAN mean Bader charges, e": {"Ti": 1.54, "B": -0.77}, "r²SCAN chemical potentials, in eV from the pure elements'": {"Ti-rich": {"Ti": 0.0, "B": -1.68}, "B-rich": {"Ti": -3.36, "B": 0.0}}}, "values": {"migration barrier, eV": {"r²SCAN": 4.79, "PBEsol": 4.89, "RPBE": 4.53, "optB86b-vdW": 4.72}, "vacancy's formation energy, eV": {"against pure Ti": {"r²SCAN": 5.19, "PBEsol": 5.6, "RPBE": 4.92, "optB86b-vdW": 5.27}, "Ti-rich": {"r²SCAN": 5.19, "PBEsol": 5.6, "RPBE": 4.92, "optB86b-vdW": 5.27}, "B-rich": {"r²SCAN": 1.82, "PBEsol": 2.21, "RPBE": 1.81, "optB86b-vdW": 1.98}}, "activation energy with equilibrium vacancies, eV": {"Ti-rich": {"r²SCAN": 9.98, "PBEsol": 10.54, "RPBE": 9.45, "optB86b-vdW": 10.0}, "B-rich": {"r²SCAN": 6.61, "PBEsol": 7.15, "RPBE": 6.34, "optB86b-vdW": 6.71}}, "binding energy of the lowest pair, eV": {"r²SCAN": 0.01, "PBEsol": -0.06, "RPBE": 0.0, "optB86b-vdW": -0.01}, "activation energy at a fixed concentration of vacancies, eV": {"r²SCAN": 4.79, "PBEsol": 4.94, "RPBE": 4.53, "optB86b-vdW": 4.73}, "r²SCAN binding energy of a pair 5.24 Å apart, partly with the quicker settings, eV": -0.28, "the path's highest hop that moves the guest": {"in which": "an atom of Ti moves 2.96 Å", "its top over the lowest pair, eV": {"r²SCAN": 4.79, "PBEsol": 4.89, "RPBE": 4.53, "optB86b-vdW": 4.72}}, "directions": "That barrier is for travel within the (0 0 1) plane or any equivalent. A vacancy that goes further than 5.5 Å from the guest wasn't tried, and might open more directions at that barrier.", "migration barrier in all three dimensions (an upper bound), eV": {"r²SCAN": 8.68, "PBEsol": 8.75, "RPBE": 8.24, "optB86b-vdW": 8.53}, "agreement": "r²SCAN, PBEsol, RPBE and optB86b-vdW put the migration barrier from 4.53 to 4.89 eV, a spread of 8% of r²SCAN's value."}, "rates": {"about": "Each is log₁₀ of a rate in s⁻¹, as ν exp(−E/kT) with that functional's energy. ν is 7.4 THz, the frequency in a sine-shaped well of the limiting hop's r²SCAN height, length and mass. That leaves out the entropy and the number of equivalent hops, which can add two or more decades, and an error of 0.1 eV is 0.75 decades at 400 °C.", "one pair's passages over the highest saddle": {"100 °C": {"r²SCAN": -51.9, "PBEsol": -53.1, "RPBE": -48.3, "optB86b-vdW": -50.8}, "400 °C": {"r²SCAN": -23.0, "PBEsol": -23.7, "RPBE": -21.0, "optB86b-vdW": -22.4}, "800 °C": {"r²SCAN": -9.6, "PBEsol": -10.1, "RPBE": -8.4, "optB86b-vdW": -9.3}}}, "the lowest form, in r²SCAN": {"form": "The guest lies off the sites, 0.96 Å from the nearest. Empty sites: Ti (1.0 Å from the guest), Ti (2.1 Å from the guest).", "guest's nearest atoms' distances, Å": {"B": [1.92, 1.92, 1.92, 1.92]}, "guest's Bader charge, e": 1.66, "guest's Bader volume, Å³": 2.1, "guest's moment, μB": 0.0, "relaxation volume, Å³": -2.0, "atoms around the guest (x y z from it, Å)": "B 0.56 0.87 -1.62; B 0.56 0.87 1.62; B 0.56 -0.87 -1.62; B 0.56 -0.87 1.62; B -0.96 1.72 -1.60; B -0.96 1.72 1.60; B -0.97 -1.73 -1.60; B -0.97 -1.73 1.60; Ti 0.55 2.58 0.00; Ti 0.55 -2.59 0.00; B -2.47 -0.87 -1.60; B -2.47 -0.87 1.60; B -2.47 0.86 -1.60; B -2.47 0.86 1.60; B 2.07 1.73 -1.60; B 2.07 1.73 1.60; B 2.06 -1.73 -1.60; B 2.06 -1.73 1.60; Ti -0.97 0.00 -3.24; Ti -0.97 0.00 3.24"}, "the highest saddle, in r²SCAN": {"on a hop in which": "an atom of Ti moves 2.96 Å", "that atom's nearest atoms' distances, Å": {"B": [2.0, 2.0, 2.27, 2.27, 2.46, 2.46, 2.47, 2.47]}, "guest's nearest atoms' distances, Å": {"B": [1.99, 1.99, 2.2, 2.2, 2.21, 2.21], "Ti": [2.52, 2.53]}, "guest's Bader charge, e": 1.58, "guest's Bader volume, Å³": 2.4, "guest's moment, μB": 0.0, "relaxation volume, Å³": 1.9, "atoms around the guest (x y z from it, Å)": "B -0.99 0.58 -1.63; B -0.99 0.58 1.63; B -0.96 -1.15 -1.61; B -0.96 -1.15 1.61; B 0.53 1.41 1.61; B 0.53 1.41 -1.61; Ti -2.51 -0.29 0.00; Ti -0.99 2.33 0.00; Ti 2.29 -1.32 0.00; B 0.58 -2.01 1.63; B 0.58 -2.01 -1.63; B 2.04 0.51 1.63; B 2.04 0.51 -1.63; Ti -0.90 -2.86 0.00; Ti 2.03 2.22 0.00; B 2.05 -1.18 -1.98; B 2.05 -1.18 1.99; B -2.50 1.45 1.62; B -2.50 1.45 -1.62; Ti 0.51 -0.29 -3.29; Ti 0.51 -0.29 3.29"}, "path": {"about": "Energies here are r²SCAN's with the quicker settings, over form A, which is the lowest with the final ones. These hops can be repeated without end, and each round advances the guest by 1.51 Å along [1 1 0] on average.", "forms": {"A": {"energy, eV": 0.0, "form": "The guest lies off the sites, 0.96 Å from the nearest. Empty sites: Ti (1.0 Å from the guest), Ti (2.1 Å from the guest)."}}, "hops": [{"from": "A", "to": "A", "in which": "an atom of Ti moves 2.96 Å", "top, eV": 4.79}, {"from": "A", "to": "A", "in which": "the guest moves 1.1 Å", "top, eV": 0.05}]}, "notes_on_the_results": {"doubts": ["In r²SCAN the guest and a vacancy on the Ti sites still repel by 0.28 eV when 5.24 Å apart. If that comes from the cell's size, that site's solution, binding and activation energies are off by up to as much."]}, "run_times": ["r²SCAN relaxation of the perfect supercell, in our DFT code (192 atoms): 76 s on 16 vCPUs (AMD EPYC).", "r²SCAN single points at the full cutoff, on the fine mesh with a search for lower electronic states, and on the coarse mesh, in our DFT code, 2 runs (191 to 192 atoms): 804 to 831 s each on 16 vCPUs (AMD EPYC, Intel Xeon).", "single points in PBEsol, RPBE, optB86b-vdW, in our DFT code, 2 runs (191 to 192 atoms): 163 to 170 s each on 8 vCPUs (AMD EPYC).", "relaxations of a reference crystal or molecule in each functional, in our DFT code, 8 runs (2 to 36 atoms): 5 to 49 s each on 8 vCPUs (AMD EPYC).", "a search for forms and paths with the learned potential PET-OMat-S 1.0, which only proposes structures (191 atoms): 2,995 s on 8 vCPUs (AMD EPYC).", "a stretch of the search for the lowest path, which is many r²SCAN relaxations and elastic bands, in our DFT code (191 atoms): 487 s on one H100.", "r²SCAN single points at the full cutoff, on the fine mesh with a search for lower electronic states, and on the coarse mesh, in our DFT code, 5 runs (191 to 192 atoms): 30 to 39 s each on one H100.", "single points in PBEsol, RPBE, optB86b-vdW, in our DFT code, 2 runs (191 to 192 atoms): 11 to 27 s each on one H100.", "a search for single sites' forms with the learned potential PET-OMat-S 1.0, which only proposes structures, 2 runs (191 to 192 atoms): 111 to 612 s each on 4 vCPUs (AMD EPYC).", "r²SCAN relaxations of one site, in our DFT code, 2 runs (191 to 192 atoms): 74 to 134 s each on 8 vCPUs (AMD EPYC, AMD EPYC 9755)."]}